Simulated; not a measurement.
{"film": "amorphous Ga–Zn oxide (Ga:Zn = 1:5)", "defect": "one H in an oxygen vacancy", "method": "Plane-wave PAW DFT in VASP 6.6.1, with the potentials In_d, Ga_d_GW, Zn, O and H, at 450 eV, in a periodic amorphous cell of about 72 metal atoms, made self-consistent at the one k-point (¼, ¼, ¼). Each run begins with a rough one in PBEsol, which in a charged cell gives a BRMIX warning, as it starts from neutral atoms. Every run is a single point at a structure that r²SCAN relaxed in our DFT code, in a cell that a learned potential had quenched. A defect's structure is a minimum from a search about one site. It needn't be the lowest there, nor its charge the stable one. The cell has one defect for about 100 O, and a uniform background cancels any charge. Its O are matched to the perfect film's by the least movement, which also names any vacant site, and a distance from the defect is from the nearest of that site and its H. r²SCAN and LAK are meta-GGAs, and HSE06 is a screened hybrid. A shift is a core electron's binding energy, as XPS sees it, less its element's mean in the perfect cell. An initial-state shift has no hole, and is that of the depth of r²SCAN's 1s level, for the metals too. A shift with the hole comes from the cost in total energy of taking an electron from one atom's O 1s, In 3d, Ga 2p or Zn 2p shell and out of the cell, while the valence electrons relax, without spin, and the atoms and the other core electrons are held. That cost less the 1s level's depth is set against its mean over eight O, or two atoms of that metal, drawn at random from the perfect cell, and the difference is added to the initial-state shift. A defect's cell is aligned with the perfect one on the levels of the half of the atoms that lie furthest from the defect. The atoms described are any hydroxyl's O, the nearest metal to any H on metal and, where electrons are trapped, the nearby metal or pair of metals whose spheres gain most s electrons in r²SCAN. Beside an H, those must also match the metals that hold the electrons in our DFT code. If that leaves no O or no metal, the most changed one is added, which is that within 4 Å whose 1s level the defect moves most, up or down. In, Ga and Zn count as bonded to O within 2.65, 2.35 and 2.5 Å, and to H within 2.45, 2.2 and 2.25, and H to O within 1.3.", "film's_making": "The film is modelled by 7 cubic, periodic and stoichiometric cells of 150 atoms, with no surface and no hydrogen of their own. A learned potential cooled each from a melt, at 30 K/ps from 1,900 to 700 K, at no pressure. Most compositions were cooled more slowly, but those like this one then tend to crystallise. 1 more of this film's cells was dropped for beginning to crystallise. r²SCAN relaxed the cells to zero pressure, though a cube keeps a shear stress of about 1 GPa, and aged them: it put a vacancy (neutral, and +2) or a proton at each O, or a hydride beside each metal atom, relaxed, undid that and relaxed again, and kept any form that was over 0.04 eV lower with no O–O or metal–metal bond. A wider search can still find lower ones. A sputtered or ALD film isn't made so, and its structure may differ.", "known_errors": "An initial-state shift can have the wrong sign beside a defect: in our first 450 or so defects, r²SCAN's hole added 0.4 to 1.0 eV at a hydroxyl, and took 0.3 to 1.0 eV from a metal with trapped electrons, 0.2 ± 0.1 from a hydride's metal and 0.1 ± 0.2 from an O beside a vacancy. Beside a charged defect that was alone, with no free carriers, the shifts would be roughly 0.2 eV higher for each positive charge and lower for each negative one, which can be 100% of them, and that isn't added. The few drawn atoms leave the zero of the shifts with a hole unsure by about 0.04 eV, or 8% of a shift of 0.5 eV. In five defects' cells, a cutoff of 600 eV or four k-points moved r²SCAN's shifts by at most 0.01 eV, or 2% of their mean size. Between gases, such shifts were within about 5% of those of PySCF with all electrons, though each metal had only two or three gases. No larger cell was tried, and no second code has repeated a film.", "lab_check": "Against hydroxyls' measured O 1s shifts in eight crystalline hydroxides and oxyhydroxides, r²SCAN's were 14% (0.16 eV) off on average, mostly too small, which passes our bar of 25%. LAK's and HSE06's were 12% off. In amorphous InGaZnO₄, ZnGa₂O₄ and ZnAl₂O₄, seven separations of O 1s from a metal's line, less the same in that metal's own oxide, were 92% (0.23 eV) off in r²SCAN, which misses that bar, though the sources themselves scatter by 0.1 to 0.3 eV. The shifts of metal–metal bonds in GaSe and InSe had the right sign and were 33% too small, but are too few for a test. No shift at a vacancy or a hydride was checked.", "series": "XPS shifts: single H atoms in oxygen vacancies in amorphous Ga–Zn oxide (Ga:Zn = 1:5)", "cell": {"name": "cell 5, site 117", "atoms_with_no_defect": "Ga12 Zn60 O78", "side_Å": 12.34, "film's_density_g/cm³": 5.27}, "charge": "+1", "hydrogen_is": "H on metal", "metals_about_the_vacant_site_in_the_perfect_film": "Zn4", "atoms_within_4_Å_of_the_defect_or_described_below,_by_their_numbers_in_this_cell,_xyz_in_Å": "the vacant site: 0.11 0.17 -0.22; H 149: 0.00 0.00 0.00; Zn 19: -0.20 0.56 1.52; Zn 52: 0.41 -1.74 -0.46; Zn 44: 2.36 0.43 -1.42; Zn 56: -0.74 1.48 -2.48; O 137: 2.71 1.04 0.37; O 72: 1.19 1.67 -2.41; O 94: -2.31 0.52 -1.93; O 79: 2.37 -1.48 -1.29; O 82: -1.07 -2.25 -1.68; Zn 58: -2.92 0.79 0.10; O 117: 0.01 -0.62 3.03; O 95: -1.67 -2.34 1.27; Zn 60: 1.74 2.70 0.66; O 109: -2.12 1.40 1.85; O 134: 1.04 -2.84 1.03; O 122: 0.51 2.36 2.18; Zn 39: -2.63 -2.17 -0.34; Zn 53: 1.46 -1.81 2.61; O 140: -1.11 3.30 -1.85; Zn 47: -2.07 -1.19 -2.97; Zn 31: -2.06 -1.62 2.90", "atoms": [{"line": "O 1s of atom 95", "is": "the most changed O within 4 Å", "neighbours_(and_how_many_O_each_metal_has)": "Zn at 1.82 Å (4 O), Zn at 1.88 Å (4 O), Zn at 1.92 Å (4 O)", "from_the_defect_Å": 3.14, "in_the_perfect_film": "Zn at 1.86 Å (4 O), Zn at 1.93 Å (4 O), Zn at 1.96 Å (4 O), Zn at 2.16 Å (4 O)", "moved_from_there_Å": 0.16, "initial-state_shift_in_r²SCAN_eV": -0.63, "of_which_the_change_from_the_perfect_film_eV": -0.53, "shift_with_the_hole_eV": {"r²SCAN": -0.63, "LAK": -0.63, "HSE06": -0.69}}, {"line": "Zn 2p of atom 19", "is": "the nearest metal to an H on metal", "neighbours": "O at 1.92, 2.05 and 2.12 Å; H at 1.63 Å; nearest metal Zn at 2.95 Å", "from_the_defect_Å": 1.63, "in_the_perfect_film": "O at 1.90, 1.93, 1.99 and 2.12 Å; nearest metal Zn at 2.87 Å", "moved_from_there_Å": 0.17, "initial-state_shift_in_r²SCAN_eV": 1.05, "of_which_the_change_from_the_perfect_film_eV": 0.64, "shift_with_the_hole_eV": {"r²SCAN": 0.77, "LAK": 0.79, "HSE06": 0.81}}], "other_atoms_within_4_Å": {"columns": "the atom (and its neighbours), its distance from the defect in Å, its initial-state shift in r²SCAN, and the change in that from the perfect film, in eV", "rows": ["Zn 52 (3 O and 1 H, was 4 O) 1.85 0.62 0.48", "Zn 44 (4 O) 2.56 -0.07 0.21", "Zn 56 (4 O) 2.74 0.31 0.27", "O 137 (GaZn2) 2.81 -0.18 0.07", "O 72 (GaZn3) 2.86 0.18 0.16", "O 94 (Zn4) 2.98 0.22 0.19", "O 79 (GaZn3, was GaZn2) 3.00 0.31 0.51", "O 82 (Zn4) 3.01 0.13 0.10", "Zn 58 (4 O) 3.03 0.47 -0.09", "O 117 (Zn4) 3.09 0.36 -0.18", "Zn 60 (4 O) 3.14 0.26 -0.02", "O 109 (GaZn3) 3.14 0.81 -0.01", "O 134 (Zn4) 3.20 -0.14 -0.14", "O 122 (GaZn3) 3.25 0.63 -0.01", "Zn 39 (4 O) 3.43 -0.18 -0.21", "Zn 53 (3 O) 3.49 0.65 -0.16", "O 140 (Zn4) 3.73 -0.77 -0.21", "Zn 47 (4 O) 3.76 0.23 0.06", "Zn 31 (4 O) 3.91 0.26 -0.10"]}, "initial-state_shifts_in_r²SCAN_of_the_cell's_77_O": {"mean_change_from_the_perfect_film_of_the_11_within_4_Å_eV": 0.0, "greatest_eV": {"here": 0.81, "at_the_same_sites_in_the_perfect_film": 0.86}, "number_over_+0.8_eV": {"here": 1, "at_the_same_sites_in_the_perfect_film": 2}}, "rough_addition_to_the_shifts_beside_the_defect_if_it_were_alone,_with_no_background_or_free_carriers,_as_a_point_charge_in_the_film's_calculated_static_permittivity_eV": 0.24, "mean_seconds_for_one_hole_on_16_vCPUs,_with_the_last_two_starting_from_r²SCAN's_orbitals": {"the start in PBEsol": 166, "r²SCAN": 199, "LAK": 263, "HSE06": 2022}, "run_times": ["r²SCAN ground state, with core levels and field gradients, in VASP, 2 runs (150 atoms): 395 to 447 s each on 16 vCPUs (AMD EPYC).", "single points with a core hole in r²SCAN, then LAK, then HSE06, in VASP, 2 runs (150 atoms): 2,571 to 2,733 s each on 16 vCPUs (AMD EPYC).", "LAK ground state, with core levels and field gradients, in VASP (150 atoms): 393 s on 16 vCPUs (Intel Xeon).", "HSE06 ground state, with core levels and field gradients, in VASP (150 atoms): 2,946 s on 16 vCPUs (AMD EPYC)."]}